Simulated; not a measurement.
{"formula": "NaTiF5", "space_group": "C2/c", "property": "Bader charges", "method": {"name": "r²SCAN, with Bader's analysis of the density", "program": "our DFT code", "known_error": "In our tests on over 100 crystals, our DFT code's and VASP's mean charges of an element differed by 0.01 e in the median, and by about 0.3 e at most, in perchlorates, where our DFT code's match a calculation with all the electrons."}, "notes": ["A Bader charge is not an oxidation state: in a salt it's usually smaller, and in an alloy it also counts how the atoms share the space.", "Our own script averages the atoms' charges, and gives any maximum of the density on a bond between two like atoms of a non-metal or metalloid to those atoms.", "The remaining notes are on the crystal's structure and ground state.", "The gap of a halide in r²SCAN is typically 25 to 35% too narrow, by our tests."], "structure": {"cell": {"a": 8.972, "b": 6.505, "c": 7.695, "beta": 115.57}, "sites": [["Na", "4e", 0, 0.4772, 0.25], ["Ti", "4a", 0, 0, 0], ["F", "4e", 0, 0.0465, 0.25], ["F", "8f", 0.013, 0.2815, 0.9784], ["F", "8f", 0.2252, 0.0183, 0.6154]], "relaxed_in": "r²SCAN", "starting_structure": "a calculated one from the Alexandria database"}, "values": {"mean_charges_e": {"Na": 0.92, "Ti": 2.55, "F": -0.7}, "mean_basin_volumes_Å3": {"Na": 8.5, "Ti": 6.5, "F": 16.8}}, "ground_state": {"method": "r²SCAN", "program": "our DFT code", "energy_above_hull_meV_per_atom": 1, "magnetic_order": "none"}, "notes_on_the_results": {"notes": ["The basins leave out 2% of the cell, where the density is under 0.001 electrons per bohr³."]}, "run_times": {"this_property": ["Our DFT code, r²SCAN single point with Bader charges (14 atoms, 216 k-points): 6 s on 16 vCPUs (AMD EPYC)."]}}